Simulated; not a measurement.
{"formula": "Bi2PdO4", "space_group": "I4cm", "property": "Bader charges", "method": {"name": "r²SCAN, with Bader's analysis of the density", "program": "our DFT code", "known_error": "In our tests on over 100 crystals, our DFT code's and VASP's mean charges of an element differed by 0.01 e in the median, and by about 0.3 e at most, in perchlorates, where our DFT code's match a calculation with all the electrons."}, "notes": ["A Bader charge is not an oxidation state: in a salt it's usually smaller, and in an alloy it also counts how the atoms share the space.", "Our own script averages the atoms' charges, and gives any maximum of the density on a bond between two like atoms of a non-metal or metalloid to those atoms.", "Electrons between the atoms, as in an electride, count as an atom's unless the density has a maximum there.", "The values leave out spin–orbit coupling.", "The remaining notes are on the crystal's structure and ground state.", "A real form can lie above another if it is made at high pressure or temperature. DFT can also misrank two forms, as r²SCAN puts rutile above anatase, and hcp Co above bcc."], "caution": "The crystal's structure or ground state is in some doubt; see the notes after the results.", "structure": {"cell": {"a": 9.082, "c": 5.607}, "sites": [["Bi", "8c", 0.172, 0.672, 0], ["Pd", "4a", 0, 0, 0.2037], ["O", "16d", 0.1159, 0.1892, 0.192]], "relaxed_in": "r²SCAN", "starting_structure": "a calculated one from the Materials Project"}, "values": {"mean_charges_e": {"Bi": 1.78, "Pd": 0.92, "O": -1.12}, "mean_basin_volumes_Å3": {"Bi": 24.5, "Pd": 14.2, "O": 13.1}}, "ground_state": {"method": "r²SCAN", "program": "our DFT code", "energy_above_hull_meV_per_atom": 84, "magnetic_order": "none"}, "notes_on_the_results": {"notes": ["The remaining notes are on the crystal's structure and ground state.", "The crystal lies 84 meV per atom above another structure of this formula, a measured one (COD 1004064) in space group P4/ncc.", "The ground state's bands, in r²SCAN, touch or overlap only slightly, and that functional can close a real gap."]}, "run_times": {"this_property": ["Our DFT code, r²SCAN single point with Bader charges (14 atoms, 384 k-points): 47 s on 4 vCPUs (Intel Xeon)."]}}